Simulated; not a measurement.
{"formula": "MnZrCl6", "space_group": "R-3", "property": "magnetocrystalline anisotropy and orbital moments", "method": {"name": "r²SCAN with spin–orbit coupling, in the projected form, by second variation", "program": "dft", "known_error": "On insulators with first-row d³ or high-spin d⁵ ions in our tests, it missed the measured anisotropy by up to 0.35 meV per magnetic atom. On eight of those in the DFT code, second variation missed by up to 0.13 meV, which was half of that crystal's measured value, and gave the wrong sign for one with a tiny anisotropy. r²SCAN has no unique form for spins that can tilt. On 60 random magnets with small cells, in the DFT code but with older PAW data and coarser k-meshes, the spin–orbit part in its multicollinear form, which we trust less, differed from the projected form's by a median of 21%, and had the other sign for 6. In the projected form, second variation came within 10% of self-consistent runs for 56 of the 58 of those that had both."}, "notes": ["Spin–orbit coupling is added to the collinear state by second variation. In r²SCAN the spin moments within atomic spheres are Mn ±4.44 μB. This calculation leaves out the U, so its moments and gap differ from the ground state's. Without spin–orbit coupling, and on a rough k-mesh, the gap is about 2.8 eV.", "The anisotropy is for 0 K, and includes the dipolar energy. We haven't tested the orbital moments against measurements.", "The remaining notes are on the crystal's structure and ground state.", "In our tests on five chlorides and bromides, the gap in r²SCAN with a U was up to 1.5 eV too narrow.", "r²SCAN+U+rVV10 can choose the wrong magnetic order, or give one to a crystal that really has none."], "caution": "Some of these results are doubtful; see the notes after them.", "values": {"anisotropy_constant_MJ_per_m3": -0.048, "anisotropy_energy_meV_per_magnetic_atom": -0.057, "easy_plane_at_right_angles_to": "c", "direction_is_clear_of_the_known_error": false, "orbital_moments_μB": {"spins along c": {"Mn": 0.004}, "spins along a": {"Mn": 0.004}}}, "structure": {"cell": {"a": 6.213, "c": 17.171}, "sites": [["Mn", "3a", 0, 0, 0], ["Zr", "3b", 0, 0, 0.5], ["Cl", "18f", 0.0061, 0.3414, 0.2493]], "relaxed_in": "r²SCAN+U+rVV10 (U = 1.7 eV on Mn)", "starting_structure": "a calculated one from the Alexandria database"}, "ground_state": {"method": "r²SCAN+U+rVV10", "program": "dft", "energy_above_hull_meV_per_atom": 23, "magnetic_order": "antiferromagnetic"}, "notes_on_the_results": {"notes": ["In the calculated order, spins are parallel out to 6.21 Å, and opposed in all of the Mn–Mn pairs at 6.75 Å and in all at 9.18 Å. The real crystal's pattern can be another.", "The spins come out lying in the plane at right angles to c. Along c they cost 0.057 meV per magnetic atom more, so K = −0.048 MJ/m³. In our tests on insulators semilocal functionals have missed by as much as this K, so which direction is easiest is in some doubt.", "In meV per magnetic atom, the energy along a less that along c is made of −0.014 from spin–orbit coupling in second variation and −0.043 from the dipolar fields between the atoms (without a sample's shape). Half the change in each element's spin–orbit energy is Mn −0.008, Zr −0.005, Cl −0.002. That splits what two elements cause together equally between them, and would add up to the first part if second order were exact.", "Orbital moments are means over a site's atoms, projected on orthogonalised (Löwdin) atomic orbitals, in second variation, and positive where parallel to the atom's spin.", "The dipolar part is summed over the spin density of the run without spin–orbit coupling. It leaves out each atom's field on itself, taking an atom to be all the points that lie nearest to it.", "In its projected form, r²SCAN sees the spin density only along the direction that is being tested, so a tilt of the spins away from that direction has no exchange field.", "The finest k-mesh has 256 points, with a smearing of 0.05 eV. The directions are compared by their free energies at that smearing. The PAW data and the cutoff, of 528 eV, are the defaults of the DFT code.", "The remaining notes are on the crystal's structure and ground state.", "The crystal lies 23 meV per atom above another structure of this formula, one from our own calculations in space group R3."]}, "run_times": {"this_property": ["r²SCAN single point (16 atoms, 32 k-points, spin-polarised): 11 s on 4 vCPUs (Intel Xeon).", "NumPy and SciPy, dipolar sum over the spin density: 10 s on 4 vCPUs (Intel Xeon).", "r²SCAN single point with force-theorem magnetic anisotropy, continued from the converged state, 2 runs (16 atoms, 32 k-points, spin-polarised): 36 s and 87 s (256-point k-mesh for the non-self-consistent bands) on 4 vCPUs (Intel Xeon).", "Together these used 9.6 vCPU-minutes."]}}